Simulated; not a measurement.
{"formula": "BiWO4F", "space_group": "C2/m", "property": "electric field gradients and quadrupole couplings", "method": {"name": "r²SCAN", "program": "dft", "known_error": "In our tests on 74 crystals, 83 quadrupole couplings of various elements lay typically 10% from the measured ones, and within 25% four times in five, though small ones can be far off."}, "notes": ["The gradients are for atoms at rest. Vzz is the tensor's principal value of largest size. A coupling is the size of eQVzz/h, for the isotope's tabulated quadrupole moment Q (Stone, IAEA, INDC(NDS)-0833, 2021, and for Bi arXiv:2503.19488). A site's number counts its element's sites in the structure's order. The gradients are calculated with harder PAW data than usual, which can change the gradients at elements other than Bi by about a tenth.", "Spin–orbit coupling is left out, which can move the gradients at and beside Bi and W. In our tests it moved some heavy elements' by next to nothing, and Bi's in Bi₂Se₃ by over half.", "The remaining notes are on the crystal's structure and ground state.", "With spin–orbit coupling a gap in r²SCAN is usually too narrow, so it needn't be nearer the real one than the gap without."], "caution": "Some of these results are doubtful; see the notes after them.", "values": {"sites": {"Bi": {"Vzz_1e21_V_per_m2": -14.9, "asymmetry": 0.18, "Vzz_axis": "at 29° to its shortest bond (to F)", "isotope": "209Bi", "quadrupole_coupling_size_MHz": 152, "highest_NQR_line_MHz": 25.2}, "W": {"Vzz_1e21_V_per_m2": -7.56, "asymmetry": 0.99}, "O1": {"Vzz_1e21_V_per_m2": 4.93, "asymmetry": 0.39, "isotope": "17O", "quadrupole_coupling_size_MHz": 3.05, "highest_NQR_line_MHz": 0.891}, "O2": {"Vzz_1e21_V_per_m2": 2.09, "asymmetry": 0.15, "isotope": "17O", "quadrupole_coupling_size_MHz": 1.29, "highest_NQR_line_MHz": 0.386}, "O3": {"Vzz_1e21_V_per_m2": 3.57, "asymmetry": 0.75, "isotope": "17O", "quadrupole_coupling_size_MHz": 2.21, "highest_NQR_line_MHz": 0.609}, "F": {"Vzz_1e21_V_per_m2": 7.81, "asymmetry": 0.22}}}, "structure": {"cell": {"a": 9.812, "b": 7.468, "c": 7.184, "beta": 107.96}, "sites": [["Bi", "4i", 0.2009, 0, 0.1318], ["W", "4i", 0.3493, 0, 0.7108], ["O", "4i", 0.25, 0, 0.4574], ["O", "4i", 0.4665, 0, 0.2572], ["O", "8j", 0.1946, 0.3103, 0.1673], ["F", "4i", 0.0105, 0, 0.8266]], "relaxed_in": "r²SCAN", "starting_structure": "a calculated one from the Alexandria database"}, "ground_state": {"method": "r²SCAN", "program": "dft", "energy_above_hull_meV_per_atom": 41, "magnetic_order": "none"}, "notes_on_the_results": {"notes": ["By Löwdin's projections, Bi's p orbital along the axis of Vzz holds 0.47 electrons, and the two across it 0.45 each on average. These counts move charge from anions to cations, so they compare only between sites with like neighbours, and to about 0.03 electron. In our tests an imbalance of under 0.2 electron followed the gradient poorly.", "Where the asymmetry is near 1, Vzz's sign and axis say little.", "The remaining notes are on the crystal's structure and ground state.", "Without spin–orbit coupling, a wide gap in r²SCAN of an oxide of Bi is typically within about 10% of the measured edge of absorption."]}, "run_times": {"this_property": ["r²SCAN single point with electric field gradients (14 atoms, 180 k-points, 800 eV cutoff): 24 s on 16 vCPUs (AMD EPYC).", "r²SCAN single point (14 atoms, 180 k-points): 9 s on 16 vCPUs (AMD EPYC).", "Together these used 8.8 vCPU-minutes."]}}